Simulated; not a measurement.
{"kind": "the pinning of a ferroelectric domain wall by a point defect", "material": "HfO₂", "phase": "the polar orthorhombic phase (Pca2₁), with its long axis a, its polar and spacer layers of oxygen stacked along b, and its polar axis c. Its non-polar parent is taken as the cubic fluorite", "condition": "on its own relaxed lattice", "wall": "180° wall on (010), with the tetragonal pattern kept and the polar layers in register", "domains": "B is A under the operation (−a,b,−c) about a cation's site of the cubic fluorite. The tetragonal pattern is the oxygen columns' alternating shift along a.", "route": "As the wall moves, each oxygen stays within its own tetrahedron of cations.", "defect": "Si in place of Hf, neutral", "site": "at (0, 0, 0) of the non-polar parent's cell", "method": "Plane-wave PAW DFT at 0 K, with no applied field and no zero-point energy, in our DFT code, whose builds are named with the runs below. The main method is r²SCAN+rVV10, on whose forces the structures were relaxed. The periodic cell has 216 sites and two walls, and is 45 Å long. Its vectors are held at the clean cell's, midway through a step. The defect repeats every 7.3 Å along the wall, one to 53 Å², and every energy is for that area. One wall was put at 4 places, 5.0 Å apart. At each, the defect began on its own site, wherever the switching had carried that, and its diffusion wasn't searched. Deep in a domain the defect lies 13.8 Å or more from either wall. Each time DFT relaxed it, the learned potential PET-MAD then relaxed 11 shaken copies, and DFT tried the lowest other forms that it found, and those from the wall's other places, if any. PET-MAD also relaxed up to 8 starts each time with one nearby oxygen moved by about 1 Å. DFT tried up to three low forms from those, and any like forms from the other places, short of a hop, which lowered none of the structures. A wall's stated distance leaves out any slide or lean of under a fifth of a step. At its lowest place, the host's moves and any empty site count from a clean cell whose wall lies only about there, which can shift them by 0.1 Å or more. A climbing elastic band joins each place to the next. It began on the clean wall's path, and on another too where PET-MAD found a lower one from other orders of the moving rows. The values in r²SCAN, PBEsol, LDA and HSE06 are single points on the main method's structures, stretched to each one's own lattice, which tend to agree better than separate relaxations would. At this wall the LDA can favour the form halfway through a step, where it usually has no point. So its barriers, which count from a band's ends, can lie far under its highest climbs, as they did by 21 to 69% in three alloys that are rich in Zr. Our DFT code's energies are on a shifted 2×2×1 k-mesh, at a cutoff of 540 eV (510 in HSE06). Its search for lower electronic states was on for each of those points, which were closed shells, without spin.", "numerical_checks": "For 55 cases in AlN, GaN and ZnO, a cell of 1.5 or 2 times the area, with longer columns, changed 54 bindings by 0.012 eV on average (7% of their mean size, and 0.15 eV at most, though some under 0.04 eV rose by half or more), and one by 0.22 eV, or 46% (GaN's N vacancy with a charge of +3, which took another form in the wider cell). But the barrier through the defect, less the clean wall's, fell in 46 of the 47 that have one, on average by about 100% of its mean size, and in nine enough to change its sign. For three defects in PbTiO₃, at 2.25 times the area, those two changes were 27% and 87%. For six at HfO₂'s Pbca wall, at twice the area, they were 7% and 104%, and for a charged vacancy the second changed sign. At another of HfO₂'s (010) walls three bindings fell by 8 to 38%, most for a charged vacancy that had held the wall partway through a step. So barriers, and such bindings, hold only for the cell that is named. Other walls of fluorites, and the niobates, hadn't been compared so. In 16 cases VASP's bindings on the same structures differed by 4% on average. Three times as many shaken copies changed none of 15 defects in AlN, HfO₂ and PbTiO₃ by over 1 meV, but shakes can miss a lower form altogether. Only fluorites can have had such starts, and the method says if they did. ", "series": ["The 180° wall on (010), with the tetragonal pattern kept and the polar layers in register, moving so that each oxygen stays within its own tetrahedron of cations, in HfO₂, on its own relaxed lattice, with a defect at (0, 0, 0) of the non-polar parent's cell, in a supercell of 216 sites, changing the defect", "The 180° wall on (010), with the tetragonal pattern kept and the polar layers in register, moving so that each oxygen stays within its own tetrahedron of cations, in HfO₂, with Si in place of Hf, neutral, at (0, 0, 0) of the non-polar parent's cell, changing the biaxial strain", "The 180° wall on (010), with the tetragonal pattern kept and the polar layers in register, moving so that each oxygen stays within its own tetrahedron of cations, with Si in place of a cation, neutral, at (0, 0, 0) of the non-polar parent's cell, in a supercell of 216 sites, changing the crystal"], "lab_check": "No measured wall energy, barrier or binding energy was found for HfO₂ or ZrO₂, so these values are unchecked. Of the first twelve 180° walls calculated in Hf₀.₅Zr₀.₅O₂, the main method's lowest is the one that is locally Pbca, which is the one that has been imaged (PMC8814215). That is a weak test, since earlier calculations agree. A preprint's line scans find more La at two of HfO₂'s walls than in the domains (arXiv:2603.15041), and our mark, set beforehand, was that La paired with a vacancy binds by over 0.05 eV at more than half of the walls. It does so at four of the six that were calculated, one of them by only 0.07 eV, and the other two give no binding, since the vacancy hops. That too is weak, as it tests only a sign, and our rule for telling a hop was settled after those runs.", "doubts": ["Some of these results are doubtful; see the notes after them."], "frame": "The wall lies in the xy plane, with the domain A above it and B below, and a step moves it upwards, so that B grows. From the non-polar parent, A's cations are shifted against its anions towards +x, and B's towards −x, and at a 90° wall both towards +z as well. A row is a line of atoms along x.", "meanings": "The binding energy is how far the lowest of the wall's places lies below the defect deep in the domain that it prefers. It's about zero or negative for a defect that repels the wall. The highest climb is the largest rise from any place to a later one as the wall passes, where steps beyond those calculated are taken to have the clean barrier.", "binding_energy_eV": {"r²SCAN+rVV10": 0.941, "r²SCAN": 0.898, "PBEsol": 0.774, "LDA": 0.857, "HSE06": 0.875}, "energy_deep_in_B_less_that_deep_in_A_eV": {"r²SCAN+rVV10": -0.001, "r²SCAN": 0.0, "PBEsol": -0.001, "LDA": -0.002, "HSE06": 0.0}, "clean_wall's_barrier_eV": {"r²SCAN+rVV10": 0.264, "r²SCAN": 0.282, "PBEsol": 0.234, "LDA": 0.191, "HSE06": 0.254}, "highest_climb_to_pass_the_defect_upwards_and_downwards_eV": {"r²SCAN+rVV10": [1.204, 1.205], "r²SCAN": [1.18, 1.18], "PBEsol": [1.008, 1.009], "LDA": [1.048, 1.05], "HSE06": [1.129, 1.129]}, "agreement": "The methods agree on the sign of the defect's binding energy to the wall, and span 18% of the largest value. The methods agree on the sign of the highest climb to pass the defect, in the harder direction, less the clean wall's barrier, and span 18% of the largest value.", "as_the_wall_passes": {"states": ["defect deep in A", "wall 8.8 Å below the defect", "top of band 1", "wall 2.1 Å below the defect", "top of band 2", "wall 1.7 Å above the defect", "defect deep in B"], "energies_eV": {"r²SCAN+rVV10": [0.0, -0.022, 0.121, -0.942, -0.578, -0.724, -0.001], "r²SCAN": [0.0, -0.021, 0.13, -0.898, -0.56, -0.666, 0.0], "PBEsol": [0.0, -0.018, 0.125, -0.775, -0.475, -0.695, -0.001], "LDA": [0.0, -0.018, 0.103, -0.859, -0.503, -0.759, -0.002], "HSE06": [0.0, -0.02, 0.114, -0.875, -0.531, -0.641, 0.0]}}, "in_r²SCAN+rVV10": {"clean_wall_energy_mJ_per_m2": 420, "single_domain": {"lattice_Å": {"a": 5.231, "b": 5.018, "c": 5.043}, "change_of_polarisation_as_the_wall_passes_by_Berry_phases_µC_per_cm2": 108.0}, "deep_in_A": {"Si in place of Hf": {"distances_to_the_nearest_counter_ions_Å": [1.75, 1.78, 1.8, 1.83, 1.88, 2.13, 2.92, 3.27], "Bader_charge": 3.29}, "furthest_move_of_a_host_atom": "O, by 0.55 Å"}, "deep_in_B": {"Si in place of Hf": {"distances_to_the_nearest_counter_ions_Å": [1.75, 1.78, 1.8, 1.83, 1.88, 2.12, 2.92, 3.27], "Bader_charge": 3.29}, "furthest_move_of_a_host_atom": "O, by 0.55 Å"}, "at_the_lowest_of_the_wall's_places": {"Si in place of Hf": {"distances_to_the_nearest_counter_ions_Å": [1.67, 1.69, 1.69, 1.69, 2.61, 2.67, 2.68, 2.7], "Bader_charge": 3.3}, "furthest_move_of_a_host_atom": "O, by 0.54 Å"}}, "from_the_last_filled_level_to_the_first_empty_one_on_the_k-mesh_deep_in_A_deep_in_B_and_at_the_lowest_place_eV": {"r²SCAN+rVV10": [4.86, 4.86, 4.9], "HSE06": [6.0, 6.0, 6.05], "with_the_walls_and_no_defect": {"r²SCAN+rVV10": 4.94, "HSE06": 6.09}}, "structure_in_r²SCAN+rVV10": {"about": "The atoms within 3.9 Å of the defect at the lowest of the wall's places, in Å from it.", "atoms": ["Si 0.000 0.000 0.000", "O 0.920 -0.846 -1.103", "O 1.078 0.904 0.937", "O -1.106 0.901 -0.908", "O -0.984 -0.925 1.023", "O 1.469 -1.661 1.382", "O 1.397 1.672 -1.540", "O -1.382 1.599 1.641", "O -1.527 -1.697 -1.441", "Hf 2.418 -0.064 2.428", "Hf 2.414 0.035 -2.481", "Hf -2.452 -0.073 2.456", "Hf -0.028 -2.464 2.466", "Hf -2.434 2.502 0.151", "Hf -2.482 -0.007 -2.467", "Hf 2.469 2.525 -0.072", "O 0.697 -0.628 3.459", "Hf -0.048 -2.635 -2.472", "Hf -0.049 2.723 -2.484", "Hf -2.574 -2.706 -0.072", "Hf 2.609 -2.729 0.151", "Hf -0.069 2.905 2.548"]}, "notes_on_the_results": {"doubts": ["From 2 of its places all or part of the flat wall leant or moved, as it relaxed or in the search for lower forms.", "At its lowest place the wall is partway through a step. Holding it there costs more for a larger area, so the binding depends on the defects' spacing."]}, "run_times": ["r²SCAN+rVV10 relaxation of the unit cell in our DFT code, with starts or steps proposed by the learned potential PET-MAD, and its Berry phases (12 atoms): 73 s on 8 vCPUs (AMD EPYC).", "r²SCAN+rVV10 relaxations and elastic bands of a clean wall in our DFT code, with starts or steps proposed by the learned potential PET-MAD (108 atoms): 2,751 s on 8 vCPUs (AMD EPYC).", "r²SCAN+rVV10 single points in our DFT code, with a search for lower electronic states (108 atoms): 905 s on 8 vCPUs (AMD EPYC).", "r²SCAN+rVV10 relaxations and elastic bands of the clean wall in the defect's cell, in our DFT code, with starts or steps proposed by the learned potential PET-MAD (216 atoms): 2,625 s on 32 vCPUs (AMD EPYC).", "r²SCAN+rVV10 relaxations of the defect with the wall at one place, in our DFT code, with starts or steps proposed by the learned potential PET-MAD, 6 runs (216 atoms): 315 to 552 s each on 16 vCPUs (AMD EPYC).", "r²SCAN+rVV10 relaxations in our DFT code, where the defect's forms at the wall's places differed, from each other's (216 atoms): 2,990 s on 16 vCPUs (AMD EPYC).", "a search by the learned potential PET-MAD for forms of the defect with one anion moved far, and r²SCAN+rVV10 relaxations in our DFT code of any low ones, 6 runs: 143 to 186 s each on 16 vCPUs (Intel Xeon).", "r²SCAN+rVV10 elastic bands of one step of the wall, in our DFT code, with starts or steps proposed by the learned potential PET-MAD, 2 runs (216 atoms): 2,246 to 4,020 s each on 16 vCPUs (AMD EPYC).", "r²SCAN+rVV10 single points in our DFT code, with a search for lower electronic states, 2 runs (216 atoms): 1,195 to 2,072 s each on 16 vCPUs (AMD EPYC).", "r²SCAN relaxation of the unit cell in our DFT code, with starts or steps proposed by the learned potential PET-MAD, and its Berry phases (12 atoms): 61 s on 8 vCPUs (AMD EPYC).", "r²SCAN single points in our DFT code, with a search for lower electronic states, 2 runs (216 atoms): 1,281 to 1,721 s each on 16 vCPUs (AMD EPYC).", "PBEsol relaxation of the unit cell in our DFT code, with starts or steps proposed by the learned potential PET-MAD, and its Berry phases (12 atoms): 63 s on 8 vCPUs (AMD EPYC).", "PBEsol single points in our DFT code, with a search for lower electronic states, 2 runs (216 atoms): 302 to 648 s each on 16 vCPUs (AMD EPYC).", "LDA relaxation of the unit cell in our DFT code, with starts or steps proposed by the learned potential PET-MAD, and its Berry phases (12 atoms): 55 s on 8 vCPUs (AMD EPYC).", "LDA single points in our DFT code, with a search for lower electronic states, 2 runs (216 atoms): 310 to 416 s each on 16 vCPUs (AMD EPYC).", "HSE06 relaxation of the unit cell in our DFT code, with starts or steps proposed by the learned potential PET-MAD (12 atoms): 63 s on 8 vCPUs (AMD EPYC).", "HSE06 single points in our DFT code, with a search for lower electronic states, 2 runs (216 atoms): 168 to 230 s each on one H200."]}